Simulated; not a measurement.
{"formula": "ZrNi3Si2", "space_group": "C2/m", "property": "relaxed structure and formation energy", "method": {"name": "r²SCAN", "program": "dft", "known_error": "On alloys and other crystals with few anions or none in our tests, it missed measured formation enthalpies by 0.05 eV per atom and volumes by 1.5% on average. Its competing phases and elements may have used any of our builds. Put on one zero, their energies agreed within 0.13 meV per atom in nine of ten, but about one magnetic run in fifty ended in another state."}, "notes": ["A learned potential took the relaxation's first steps, and DFT finished it. No distortion of lower symmetry was looked for, except any that an order of spins or orbitals brings, so the crystal may be unstable against one.", "The hull is built from a list of measured and predicted phases of these elements, in the same method. Most of those were relaxed by a learned potential and then loosely by DFT, which in a few left the potential's cell as it was.", "In our tests the cohesive energies of 22 transition metals missed by 0.4 eV per atom on average, and a compound carries its elements' errors in proportion.", "The states at the Fermi level are averaged over about 0.1 eV.", "A label such as Zr1 counts that element's sites, in the structure's order.", "The formation energy is relative to ω-Zr (lower in r²SCAN than its usual form), ferromagnetic fcc Ni and diamond Si.", "Our list of phases has no other structure of this formula, so none was compared."], "structure": {"cell": {"a": 14.907, "b": 3.677, "c": 8.988, "beta": 108.43}, "sites": [["Zr", "2a", 0, 0, 0], ["Zr", "4i", 0.1533, 0, 0.6946], ["Ni", "2d", 0, 0.5, 0.5], ["Ni", "4i", 0.0425, 0, 0.3412], ["Ni", "4i", 0.2159, 0, 0.3922], ["Ni", "4i", 0.3196, 0, 0.031], ["Ni", "4i", 0.3789, 0, 0.8027], ["Si", "4i", 0.1999, 0, 0.1326], ["Si", "4i", 0.3618, 0, 0.5478], ["Si", "4i", 0.4642, 0, 0.2183]], "relaxed_in": "r²SCAN", "before_relaxation": {"source": "a calculated one from the Alexandria database", "space_group": "C2/m", "cell": {"a": 15.041, "b": 3.7, "c": 9.062, "beta": 108.28}, "sites": [["Zr", "2a", 0, 0, 0], ["Zr", "4i", 0.1537, 0, 0.6953], ["Ni", "2d", 0, 0.5, 0.5], ["Ni", "4i", 0.0421, 0, 0.3405], ["Ni", "4i", 0.2157, 0, 0.3925], ["Ni", "4i", 0.3194, 0, 0.0308], ["Ni", "4i", 0.3793, 0, 0.8024], ["Si", "4i", 0.1997, 0, 0.133], ["Si", "4i", 0.3618, 0, 0.5467], ["Si", "4i", 0.4634, 0, 0.2169]]}}, "values": {"formation_energy_eV_per_atom": -0.768, "energy_above_hull_meV_per_atom": 0, "cohesive_energy_eV_per_atom": 5.6, "band_gap_eV": 0.0, "states_at_fermi_level_per_eV_per_atom": 0.51, "unenhanced_sommerfeld_coefficient_mJ_per_K2_per_mol_of_atoms": 1.21, "density_g_per_cm3": 6.89, "volume_Å3_per_atom": 12.98, "magnetic_order": "none", "dimensions_of_bonding": 3, "is_polar": false, "nearest_neighbours_Å": {"Ni–Si": 2.18, "Zr–Ni": 2.79, "Zr–Si": 2.8}, "neighbours": {"Zr1": "6 Ni (4 at 2.79 and 2 at 2.93 Å), 6 Si (2 at 2.84 and 4 at 2.86 Å) and 2 Zr at 3.68 Å [4 more Ni at 3.34 Å]", "Zr2": "6 Si (2 at 2.80, 2 at 2.82 and 2 at 2.90 Å), 11 Ni at 2.83 to 3.25 Å and 2 Zr at 3.68 Å", "Ni1": "4 Si (2 at 2.23 and 2 at 2.42 Å), 4 Ni at 2.53 Å and 4 Zr at 3.02 Å", "Ni2": "4 Si (2 at 2.27 and 2 at 2.35 Å), 5 Ni (1 at 2.48, 2 at 2.53 and 2 at 2.72 Å) and 3 Zr (1 at 2.83, 1 at 2.93 and 1 at 3.08 Å)", "Ni3": "4 Si (1 at 2.18, 1 at 2.27 and 2 at 2.33 Å), 5 Ni (1 at 2.48, 2 at 2.62 and 2 at 2.63 Å) and 3 Zr (2 at 2.96 and 1 at 3.14 Å) [distorted cuboctahedron]", "Ni4": "4 Si (1 at 2.25, 1 at 2.28 and 2 at 2.31 Å), 3 Ni (1 at 2.48 and 2 at 2.70 Å) and 5 Zr (2 at 3.00, 1 at 3.25 and 2 at 3.34 Å)", "Ni5": "4 Si (1 at 2.22, 2 at 2.35 and 1 at 2.41 Å), 5 Ni (1 at 2.48, 2 at 2.62 and 2 at 2.72 Å) and 3 Zr (2 at 2.79 and 1 at 3.19 Å)", "Si1": "6 Ni at 2.25 to 2.35 Å and 3 Zr (1 at 2.84 and 2 at 2.90 Å)", "Si2": "7 Ni at 2.18 to 2.35 Å, 1 Si at 2.77 Å and 2 Zr at 2.80 Å", "Si3": "5 Ni at 2.27 to 2.42 Å, 1 Si at 2.77 Å and 4 Zr (2 at 2.82 and 2 at 2.86 Å)"}, "lowest_mixture_of_other_formulas": [{"formula": "ZrNi2Si2", "space_group": "I4/mmm", "share_of_atoms": 0.476, "formation_energy_eV_per_atom": -0.844, "structure_is_from": "the Materials Project"}, {"formula": "Zr6Ni16Si7", "space_group": "Fm-3m", "share_of_atoms": 0.345, "formation_energy_eV_per_atom": -0.787, "structure_is_from": "the Materials Project"}, {"formula": "Ni2Si", "space_group": "Pnma", "share_of_atoms": 0.179, "formation_energy_eV_per_atom": -0.529, "structure_is_from": "the Materials Project"}], "energy_above_that_mixture_meV_per_atom": 0}, "notes_on_the_results": {"notes": ["The relaxed crystal is itself among the listed phases, one from Alexandria.", "No lower state came from starting with parallel or opposed spins."]}, "run_times": {"relaxation_and_ground_state": ["The learned potential PET-OMat, first guess at the structure, which DFT may not use (18 atoms): 13 s on 4 vCPUs (Intel Xeon).", "r²SCAN single point, 5 runs (18 atoms): from 12 s (160 k-points, light settings) to 54 s (144 k-points, spin-polarised, light settings) on 4 vCPUs, summing to 2.2 min.", "r²SCAN single point, 7 runs: from 6 s (18 atoms, 144 k-points, light settings) to 60 s (36 atoms, 72 k-points, spin-polarised, light settings) on 16 vCPUs (AMD EPYC), summing to 2.9 min.", "r²SCAN single point (36 atoms, 72 k-points, spin-polarised, light settings): 4 s on one H100 GPU.", "r²SCAN relaxation (18 atoms, 200 k-points, 6 steps): 13 s on 16 vCPUs (AMD EPYC).", "r²SCAN single point with band energies (18 atoms, 225 k-points, bands at 282 k-points): 28 s on 16 vCPUs (AMD EPYC).", "Together these used 66 vCPU-minutes and 4 s of an H100."]}}